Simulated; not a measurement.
{"formula": "SrFe2B6", "space_group": "Immm", "property": "orbital make-up of the electronic states", "method": {"name": "r²SCAN, with Löwdin's projections of the states", "program": "our DFT code", "known_error": "In our tests on 61 crystals, our DFT code and VASP agreed within 0.05 eV on a centre and 1 point on a share nine times in ten, but another choice of orbitals often changes a share by 10 to 60% of itself, and typically moves a centre by 0.1 eV, or by 0.3 for an early metal's d and 0.7 for a metal's p."}, "notes": ["Our DFT code projects the states on free atoms' orbitals, made orthogonal by Löwdin's method, and our own script averages over energy, so counts and shares are approximate.", "A shell's centre is the mean energy of the middle 80% of its filled states, over all its element's atoms, and its marks are the means around their 10% and 90% points. Its count includes its share of the bonds, so a formally empty shell has one too.", "Energies are from the Fermi level, and states are counted down to −12 eV, or −17 for B 2p. A shell may have gaps between its marks, so its centre is a mean and needn't be a level. Weight in a distant band can pull a mark far out, and the centre too.", "Densities of states are of both spins, and are converged to about 5%, except beside narrow peaks and in dips. Those at the Fermi level are averaged over about 0.1 eV, so beside a steep edge they take in its tail.", "The rest of the states lies in shells that aren't named, such as most elements' outer s, or in no orbital, as between the atoms. Most metals' empty p shells aren't projected on, so their neighbours' counts and shares take in part of that weight.", "The empty d shell of Sr is projected on for the shares, and not for the counts.", "The d shell of Sr is wide enough to take in part of the neighbours' states, so its weight at the Fermi level can be too high.", "The remaining notes are on the crystal's structure and ground state.", "r²SCAN puts the magnetic metals Cr, Fe and Co too low in energy beside many of their compounds, so one that has been made can seem unstable, most of all where that element is among its competing phases.", "A non-collinear magnetic order, of which none was calculated, may be lower.", "r²SCAN can give a metal moments that are too large, or that the real one lacks, and can choose the wrong order."], "caution": "The crystal's structure or ground state is in some doubt; see the notes after the results.", "values": {"filled_shells": {"Fe 3d": {"electrons_per_atom": 6.7, "centre_eV": -3.01, "lower_mark_eV": -6.0, "upper_mark_eV": -0.9}, "B 2p": {"electrons_per_atom": 2.6, "centre_eV": -5.01, "lower_mark_eV": -9.9, "upper_mark_eV": -1.6}}, "states_at_the_fermi_level_per_eV_per_atom": 0.22, "mean_states_per_eV_per_atom_in_ranges_from_the_fermi_level": {"−1.5 to 0 eV": 0.32, "−0.3 to 0 eV": 0.17, "0 to 0.3 eV": 0.35, "0 to 1.5 eV": 0.41}, "shares_at_the_fermi_level_percent": {"Fe 3d": 54, "B 2p": 34, "Sr 4d": 7, "the rest": 5}, "states_at_the_fermi_level_per_eV_per_atom_of_its_element": {"Sr 4d": 0.13, "Fe 3d": 0.54, "B 2p": 0.11}}, "structure": {"cell": {"a": 3.072, "b": 6.569, "c": 8.306}, "sites": [["Sr", "2a", 0, 0, 0], ["Fe", "4j", 0.5, 0, 0.3415], ["B", "4h", 0, 0.1346, 0.5], ["B", "8l", 0, 0.2317, 0.3028]], "relaxed_in": "r²SCAN", "starting_structure": "a calculated one from the Alexandria database"}, "ground_state": {"method": "r²SCAN", "program": "our DFT code", "energy_above_hull_meV_per_atom": 143, "magnetic_order": "antiferromagnetic"}, "notes_on_the_results": {"notes": ["Within 1.5 eV of the Fermi level the density of states, per eV and atom and averaged over about 0.1 eV, is highest (0.55) at +1.00 eV. Within 1.5 eV of the Fermi level it is lowest (0.15) at −0.25 eV.", "The remaining notes are on the crystal's structure and ground state.", "In its magnetic order, a distortion strains the crystal by up to 0.3% and shifts atoms by up to 0.03 Å, which is averaged out in the structure that is given."]}, "run_times": {"this_property": ["Our DFT code, r²SCAN single point with density of states, 2 runs (18 atoms, 576 k-points, 3,388-point k-mesh for the density of states, spin-polarised): 63 to 87 s each on 16 vCPUs (AMD EPYC).", "Of these, the runs added for the analysis of the shells (methods run: r²SCAN) used 23 vCPU-minutes.", "Of these, the runs added for the analysis of the Fermi level (methods run: r²SCAN) used 17 vCPU-minutes.", "A calculation may also rest on runs that weren't added for it."]}}